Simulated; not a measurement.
{"series": "Ti in place of Si at the grain boundaries of WSi2 (C11b)", "what_changes": "the boundary", "about": "These values are gathered from the members' own records, and the series may have further members that aren't given here. A pair of members is compared in the methods that have both. The methods disagree on it if two put it in opposite orders, each by more than any stated margin, and it's otherwise too close to tell if one is within that margin. Signs are counted likewise. A percentage is null where the mean size is within the margin. Agreement between methods doesn't show that they're right.", "quantities": [{"quantity": "segregation energy, in eV: the guest's lowest form at the boundary less its lowest in the bulk, so negative where it's bound", "methods_and_checks": [{"for": ["(103)[010] symmetric tilt boundary", "(211) twin boundary", "(114)[1-10] symmetric tilt boundary"], "about": "r²SCAN relaxations, from a learned potential's search, with the other methods as single points on those structures, scaled to their own lattices. They're at 0 K, with one guest in a small periodic cell. A guest is kept to its named sort of site, in the bulk too, though it may prefer another. In our tests on 6 cases in conducting compounds, twice the area moved the lowest segregation energy by 0.03 eV on average (3% of the mean size, and at most 0.05 eV), and the change in the work of separation by 0.02 eV on average (2% of the mean size, and at most 0.03 eV). Harder searches on other potentials found a form over 0.05 eV lower, in the bulk or at the boundary, in 1 of 20 random cases, and on the faces in 1 of 20. The wider cells were of NiAl, RuAl and TiN, the searches were in those, ZrN and TaN, and neither had a silicide or an antisite. The perfect crystal's energy, from which a segregation energy counts, is corrected to a cell of 432 sites, by a method's own change there, or else by that of r²SCAN (or RPBE, for RPBE+D4). In MoSi2 and WSi2 a defect's energy can converge slowly with the cell's size. So a weak binding's sign may differ at a lower coverage. Too few measurements could be compared to pass or fail our segregation energies in conducting compounds. Against the only one, a loosely measured free energy in NiAl, r²SCAN bound the guest too strongly, by 438% of the measured size."}, {"for": ["(112)[1-10] symmetric tilt boundary"], "about": "r²SCAN relaxations, from a learned potential's search, with the other methods as single points on those structures, scaled to their own lattices. They're at 0 K, with one guest in a small periodic cell. A guest is kept to its named sort of site, in the bulk too, though it may prefer another. In our tests on 6 cases in conducting compounds, twice the area moved the lowest segregation energy by 0.03 eV on average (3% of the mean size, and at most 0.05 eV), and the change in the work of separation by 0.02 eV on average (2% of the mean size, and at most 0.03 eV). Harder searches on other potentials found a form over 0.05 eV lower, in the bulk or at the boundary, in 1 of 20 random cases, and on the faces in 1 of 20. The wider cells were of NiAl, RuAl and TiN, the searches were in those, ZrN and TaN, and neither had a silicide or an antisite. In MoSi2 and WSi2 a defect's energy can converge slowly with the cell's size. So a weak binding's sign may differ at a lower coverage. For Si sites at this twin the two cells' errors mostly cancel, so the perfect crystal's usual cell is kept. Too few measurements could be compared to pass or fail our segregation energies in conducting compounds. Against the only one, a loosely measured free energy in NiAl, r²SCAN bound the guest too strongly, by 438% of the measured size."}], "members": [{"member": "(103)[010] symmetric tilt boundary", "r²SCAN": -1.67, "PBEsol": -1.57, "RPBE": -1.49}, {"member": "(211) twin boundary", "r²SCAN": -2.42, "PBEsol": -2.29, "RPBE": -2.19}, {"member": "(112)[1-10] symmetric tilt boundary", "r²SCAN": -1.44, "PBEsol": -1.51, "RPBE": -1.42}, {"member": "(114)[1-10] symmetric tilt boundary", "r²SCAN": -1.45, "PBEsol": -1.43, "RPBE": -1.35}], "agreement": {"margin": 0.05, "all methods": {"on_each_member's_sign": {"agree": 4, "disagree": 0}, "on_each_pair's_order": {"agree": 5, "disagree": 0, "too_close_to_tell": 1}}, "PBEsol against r²SCAN": {"on_each_member's_sign": {"agree": 4, "disagree": 0}, "on_each_pair's_order": {"agree": 5, "disagree": 0, "too_close_to_tell": 1}, "mean_difference": 0.045, "mean_absolute_difference_as_percent_of_the_mean_size": 4.6, "mean_absolute_difference_in_changes_between_members_as_percent_of_their_mean_size": 21.5}, "RPBE against r²SCAN": {"on_each_member's_sign": {"agree": 4, "disagree": 0}, "on_each_pair's_order": {"agree": 5, "disagree": 0, "too_close_to_tell": 1}, "mean_difference": 0.132, "mean_absolute_difference_as_percent_of_the_mean_size": 7.6, "mean_absolute_difference_in_changes_between_members_as_percent_of_their_mean_size": 22.5}}}, {"quantity": "change in the ideal work of separation, in eV for each guest, when the boundary is parted into two free faces, with the guest in its lowest form on or just under either face", "methods_and_checks": ["r²SCAN relaxations, from a learned potential's search, with the other methods as single points on those structures, scaled to their own lattices. They're at 0 K, with one guest in a small periodic cell. A guest is kept to its named sort of site, in the bulk too, though it may prefer another. In our tests on 6 cases in conducting compounds, twice the area moved the lowest segregation energy by 0.03 eV on average (3% of the mean size, and at most 0.05 eV), and the change in the work of separation by 0.02 eV on average (2% of the mean size, and at most 0.03 eV). Harder searches on other potentials found a form over 0.05 eV lower, in the bulk or at the boundary, in 1 of 20 random cases, and on the faces in 1 of 20. The wider cells were of NiAl, RuAl and TiN, the searches were in those, ZrN and TaN, and neither had a silicide or an antisite. Too few measurements could be compared to pass or fail our changes to cohesion in conducting compounds. r²SCAN had the right sign for 0 of 2 guests that mechanical tests find to strengthen NiAl's boundaries, or for 2 of 2 with the guest left where the cut finds it. No other compound was checked."], "members": [{"member": "(103)[010] symmetric tilt boundary", "r²SCAN": 0.01, "PBEsol": 0.08, "RPBE": 0.01}, {"member": "(211) twin boundary", "r²SCAN": 1.06, "PBEsol": 0.91, "RPBE": 0.86}, {"member": "(112)[1-10] symmetric tilt boundary", "r²SCAN": 0.35, "PBEsol": 0.43, "RPBE": 0.42}, {"member": "(114)[1-10] symmetric tilt boundary", "r²SCAN": -0.34, "PBEsol": -0.27, "RPBE": -0.22}], "agreement": {"margin": 0.05, "all methods": {"on_each_member's_sign": {"agree": 3, "disagree": 0, "too_close_to_tell": 1}, "on_each_pair's_order": {"agree": 6, "disagree": 0}}, "PBEsol against r²SCAN": {"on_each_member's_sign": {"agree": 3, "disagree": 0, "too_close_to_tell": 1}, "on_each_pair's_order": {"agree": 6, "disagree": 0}, "mean_difference": 0.0175, "mean_absolute_difference_as_percent_of_the_mean_size": 21.0, "mean_absolute_difference_in_changes_between_members_as_percent_of_their_mean_size": 15.2}, "RPBE against r²SCAN": {"on_each_member's_sign": {"agree": 3, "disagree": 0, "too_close_to_tell": 1}, "on_each_pair's_order": {"agree": 6, "disagree": 0}, "mean_difference": -0.0025, "mean_absolute_difference_as_percent_of_the_mean_size": 22.2, "mean_absolute_difference_in_changes_between_members_as_percent_of_their_mean_size": 22.7}}}]}